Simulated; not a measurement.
{"material": "amorphous Sb₄₀Ge₂₈Te₃₂", "family": "infrared chalcogenide glasses", "design": {"base": "Ge", "second": "Sb", "second_percent": 40, "third": "Te", "third_percent": 32, "fourth": null, "fourth_percent": 0}, "nominal_atomic_percent": {"Ge": 28.0, "Sb": 40.0, "Te": 32.0}, "method": "One cell of this glass, which learned potentials quenched from the melt and DFT then relaxed. One cell's values scatter about the glass's. The melts were cooled under a load, which was chosen to bring six trial glasses near their measured densities. So fast a quench leaves more disorder than a real glass has, and the composition may really crystallise or unmix. VASP then calculated the cells in r²SCAN+rVV10 at one k-point, without spin. A cell counts as relaxed if no force is over 0.15 eV/Å. A learned potential proposes how the ions follow a strain or a field, and directions in which it slides are pinned. That can leave one cell's modulus a fifth too high. The moduli are Voigt's averages, an upper bound. Neighbours are counted within 0.4 Å of the sum of their covalent radii but not across four-membered rings, and their means are over the atoms. The mean bond length averages each kind of bond's median. The formation energy is from the elements' crystals and molecules, whose runs had their own cutoff and k-meshes, with no correction. The electrons' responses are plain r²SCAN's. The spectrum is of independent electrons on a finer mesh, with the empty bands raised by HSE06's shift. Tauc's line is fitted where α is 100,000 to 400,000 per cm. The index is at 1550 nm, from that spectrum alone. The index leaves out the defects' absorption, below the Tauc gap or under 0.25 eV in r²SCAN. A nearly gapless cell's index can be a fifth from the others'.", "check_against_measurements": {"summary": "Against measurements on chalcogenide films and glasses, this method's mean error, and its root-mean-square error in a change, were: density 3% low and 4% (32 cases, and 1 with no value); Young's modulus 14% low and 20% (32 cases); index 7% high and 11% (18 cases); dielectric constant κ 4% high and 24% (8 cases, and 2 with no value); Tauc gap 22% low and 29% (27 cases). Over amorphous materials of all sorts, they were 1% high and 2% for 50 bond lengths, and 1% high and 13% for 53 coordination numbers. Between like materials the Tauc gap did no better than predicting no change. There were too few cases to judge dielectric constant κ. No formation energy or thermal conductivity was compared.", "properties": {"density": {"bar": "met", "least_change_taken_as_resolved": "10%"}, "Young's modulus": {"bar": "missed, with an error in a change of 20%, against a bar of 13% and 44% for predicting no change", "least_change_taken_as_resolved": "22%"}, "refractive index": {"bar": "missed, with an error in a change of 11%, against a bar of 3.5% and 22% for predicting no change", "least_change_taken_as_resolved": "13%"}, "mean bond length": {"bar": "missed, with an error in a change of 2.7% among films, against a bar of 2% and 22% for predicting no change", "least_change_taken_as_resolved": "4%"}, "mean coordination number": {"bar": "missed, with an error in a change of 13% (15% among films), against a bar of 10% and 69% for predicting no change", "least_change_taken_as_resolved": "17%"}}, "failed": {"Tauc gap, between like materials": "an error in a change of 29%, against a bar of 9% and 24% for predicting no change"}}, "doubts": ["Its gap in r²SCAN is under 0.25 eV on the spectrum's finer mesh, and defect levels often inflate such a cell's ε∞, which here is 27.0."], "atoms_in_the_cell": {"Ge": 28, "Sb": 40, "Te": 32}, "density_g_per_cm3": 5.836, "youngs_modulus_gpa": 33.474, "mean_coordination": 3.12, "mean_bond_length_angstrom": 2.77, "formation_energy_ev_per_atom": 0.084, "refractive_index": 5.785, "bulk_modulus_gpa": 23.866, "shear_modulus_gpa": 13.218, "electronic_dielectric_constant": 27.05, "hse06_gap_between_levels_at_gamma_ev": 0.572, "failures": [], "structure_from_the_learned_potential": {"cubic_cell_side_angstrom": 14.489, "positions_angstrom": {"Ge": [[12.285, 5.694, 4.525], [1.323, 4.638, 8.725], [13.68, 5.797, 7.989], [9.064, 10.129, 4.714], [8.656, 5.929, 10.94], [0.416, 9.773, 8.598], [7.833, 8.195, 3.745], [2.553, 2.783, 7.576], [4.349, 10.202, 3.725], [5.646, 12.276, 4.058], [11.963, 12.905, 5.71], [6.488, 12.627, 1.713], [14.331, 7.986, 6.99], [10.679, 9.099, 6.231], [1.879, 8.274, 9.909], [5.222, 2.092, 1.067], [7.088, 8.066, 11.601], [8.401, 10.05, 8.69], [6.505, 0.051, 12.954], [12.63, 8.049, 5.223], [6.284, 12.352, 11.716], [10.052, 11.906, 11.59], [6.729, 10.169, 12.978], [14.332, 3.16, 2.368], [6.171, 5.344, 14.319], [3.888, 1.613, 9.248], [0.613, 6.787, 11.442], [0.628, 2.874, 0.108]], "Sb": [[3.819, 13.837, 5.61], [8.53, 4.088, 5.44], [1.475, 0.348, 0.079], [13.307, 5.567, 2.039], [9.212, 1.547, 4.229], [13.483, 1.989, 9.048], [4.047, 9.382, 6.23], [12.144, 8.329, 13.287], [2.358, 3.531, 3.164], [13.308, 9.921, 10.804], [9.295, 6.262, 2.609], [4.348, 9.336, 13.875], [1.485, 12.86, 3.552], [11.058, 1.608, 0.432], [12.519, 1.303, 2.963], [5.735, 8.523, 2.18], [2.459, 14.405, 10.735], [7.605, 1.76, 11.206], [8.16, 2.844, 8.092], [8.109, 10.639, 0.755], [12.523, 2.178, 6.317], [10.103, 12.521, 14.201], [7.451, 0.493, 0.938], [3.237, 0.872, 2.4], [13.866, 13.592, 1.724], [2.412, 11.55, 7.247], [13.47, 3.861, 12.775], [13.293, 9.628, 3.219], [5.17, 3.304, 10.922], [4.311, 12.344, 9.779], [12.909, 1.031, 12.705], [3.194, 10.12, 11.314], [11.265, 4.791, 6.957], [2.104, 7.273, 5.72], [11.128, 0.997, 10.384], [1.271, 1.007, 6.093], [6.298, 2.193, 4.789], [2.374, 10.582, 1.976], [4.721, 6.109, 3.588], [6.537, 4.064, 2.536]], "Te": [[0.008, 4.508, 5.529], [10.656, 11.838, 3.532], [6.52, 6.979, 5.667], [0.292, 7.369, 13.95], [9.352, 7.474, 7.708], [12.345, 12.735, 10.667], [5.6, 0.194, 7.827], [11.383, 11.129, 7.656], [0.372, 14.042, 8.386], [2.687, 4.443, 0.449], [4.758, 6.762, 12.465], [5.953, 9.073, 9.438], [0.875, 11.274, 12.322], [1.64, 4.293, 11.326], [11.115, 8.362, 1.667], [11.27, 4.468, 0.369], [8.144, 4.007, 12.922], [3.269, 6.494, 8.562], [6.765, 5.161, 9.117], [1.148, 7.917, 2.998], [8.213, 12.867, 9.984], [4.199, 12.391, 0.417], [4.392, 4.037, 6.301], [7.355, 11.604, 6.012], [8.24, 7.052, 0.038], [4.155, 1.264, 12.966], [10.023, 0.435, 6.676], [12.504, 11.031, 14.334], [10.405, 3.816, 9.665], [9.872, 9.377, 10.976], [12.689, 6.585, 10.459], [0.127, 11.318, 5.441]]}}, "structure_relaxed_by_dft": {"cubic_cell_side_angstrom": 14.622, "positions_angstrom": {"Ge": [[12.37, 5.868, 4.551], [1.26, 4.798, 8.869], [13.732, 6.101, 8.239], [8.963, 9.968, 4.643], [8.787, 5.903, 11.104], [0.505, 10.071, 8.624], [7.706, 8.002, 3.724], [2.444, 2.894, 7.659], [4.366, 10.241, 3.718], [5.727, 12.285, 4.072], [11.77, 12.928, 5.403], [6.606, 12.737, 1.706], [14.385, 8.252, 7.106], [10.697, 9.102, 6.156], [1.859, 8.458, 9.995], [5.293, 2.288, 0.723], [7.157, 8.119, 11.641], [8.444, 10.232, 8.773], [6.627, 14.593, 13.047], [12.77, 8.228, 5.221], [6.359, 12.388, 11.81], [10.15, 11.921, 11.576], [6.864, 10.223, 13.081], [14.46, 3.125, 2.477], [6.185, 5.201, 14.396], [3.874, 1.545, 9.204], [0.569, 7.037, 11.591], [0.685, 2.903, 0.197]], "Sb": [[4.017, 13.92, 5.53], [8.623, 4.076, 5.671], [1.603, 0.369, 0.099], [13.465, 5.579, 2.085], [9.426, 1.685, 4.189], [13.523, 2.06, 9.221], [4.014, 9.461, 6.25], [12.113, 8.557, 13.723], [2.401, 3.398, 3.243], [13.63, 10.272, 10.866], [8.942, 5.798, 2.693], [4.496, 9.433, 14.094], [1.641, 13.046, 3.612], [11.344, 1.578, 0.446], [12.74, 1.174, 3.001], [5.523, 8.308, 2.252], [2.461, 14.417, 10.721], [7.666, 1.752, 11.279], [8.496, 2.818, 8.324], [8.247, 10.736, 0.723], [12.823, 2.184, 6.343], [10.103, 12.636, 14.178], [7.503, 0.527, 0.917], [3.469, 0.905, 2.255], [14.199, 13.685, 1.717], [2.575, 11.764, 7.196], [13.657, 3.931, 12.974], [13.308, 9.889, 3.212], [5.16, 3.174, 10.959], [4.402, 12.344, 9.86], [13.196, 1.086, 12.81], [3.261, 10.213, 11.475], [11.449, 5.065, 7.047], [1.973, 7.478, 5.766], [11.237, 1.022, 10.633], [1.042, 1.14, 6.163], [6.582, 2.199, 4.87], [2.378, 10.739, 2.003], [4.56, 5.978, 3.983], [6.462, 4.135, 2.651]], "Te": [[14.499, 4.608, 5.636], [10.401, 11.756, 3.348], [6.476, 7.023, 5.834], [0.201, 7.717, 14.081], [9.587, 7.343, 7.718], [12.327, 12.835, 10.418], [5.74, 0.275, 7.79], [11.382, 11.21, 7.501], [0.387, 14.27, 8.533], [2.619, 4.654, 0.673], [4.883, 6.834, 12.61], [6.008, 9.209, 9.509], [0.977, 11.478, 12.549], [1.609, 4.544, 11.517], [11.371, 8.198, 1.828], [11.35, 4.424, 0.518], [8.293, 3.908, 13.023], [3.236, 6.612, 8.666], [6.932, 5.063, 9.225], [1.064, 8.179, 3.063], [8.261, 12.856, 9.983], [4.345, 12.417, 0.366], [4.42, 4.046, 6.507], [7.336, 11.485, 6.032], [8.266, 6.933, 0.173], [4.217, 1.056, 12.875], [10.151, 0.271, 6.554], [12.609, 11.339, 14.371], [10.676, 3.88, 9.869], [10.018, 9.41, 10.904], [12.782, 6.711, 10.687], [0.12, 11.793, 5.627]]}}, "run_times": ["melt and quench on a learned NEP in LAMMPS, and an anneal on PET-MAD-S 1.6, 6 runs (100 atoms): 703 to 983 s each on 4 vCPUs (Intel Xeon).", "r²SCAN+rVV10 relaxation in VASP, 6 runs (100 atoms): 588 to 993 s each on 16 vCPUs (AMD EPYC).", "r²SCAN response to a field in VASP, with no result, 3 runs: 98 to 243 s each on 16 vCPUs (AMD EPYC).", "r²SCAN+rVV10 elastic constants in VASP, 6 runs (100 atoms): 798 to 1,974 s each on 16 vCPUs (AMD EPYC, Intel Xeon).", "HSE06 levels in VASP, 4 runs (100 atoms): 177 to 261 s each on 16 vCPUs (AMD EPYC).", "r²SCAN optical spectrum in VASP, 4 runs (100 atoms): 386 to 755 s each on 16 vCPUs (AMD EPYC, Intel Xeon).", "r²SCAN response to a field in VASP (100 atoms): 2,443 s on 16 vCPUs (AMD EPYC).", "r²SCAN+rVV10 force constants in VASP (100 atoms): 470 s on 16 vCPUs (Intel Xeon)."]}